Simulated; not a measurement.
{"formula": "Ta2Mn3Co", "space_group": "R-3m", "property": "optical response and colour of a metal", "method": {"name": "r²SCAN", "program": "dft", "known_error": "In our tests on 21 metals, its reflectance near 633 nm missed the measured one by 4 percentage points in the median, but by 19 to 28 in copper, TiN and AuAl₂, and in an earlier test by 38 in VN."}, "notes": ["The spectrum is that of independent particles, without local fields or spin–orbit coupling. The free electrons' damping isn't calculated, but taken as 0.1 eV. The transitions between bands are smeared by 0.1 eV, and their lifetimes, which would smooth peaks and dips, are left out.", "A reflectance is a flat surface's at normal incidence, and the colour is that of its mirror reflection in daylight. They and ε are means over polarisations. The film is free-standing and has that mean ε, and the sunlight is AM1.5G. The sphere is far smaller than the wavelength, and a value for a range is a mean over photon energy.", "These are the figures of the magnetic order that is given, and can change much with that order. The plasma energy and colour can be far off if the moments are false.", "The lowest plasmon is taken as the first energy at which ε₁ rises through zero with an ε₂ under 2, or under 5 if that zero is sharp. The strongest peak of energy loss can lie far higher. Over 8 eV ε₁ often grazes zero, so the plasmon can be many eV wide, and another zero could have counted. Its energy hasn't been tested against measurement.", "The remaining notes are on the crystal's structure and ground state.", "r²SCAN puts the magnetic metals Cr, Fe and Co too low in energy beside many of their compounds, so one that has been made can seem unstable, most of all where that element is among its competing phases.", "r²SCAN can give a metal moments that are too large, or that the real one lacks, and can choose the wrong order."], "values": {"unscreened_plasma_energy_of_free_electrons_eV": 3.34, "least_unscreened_plasma_energy_over_polarisations_eV": 3.15, "polarisation_of_plasmon_and_onset": "along c", "lowest_plasmon_eV": 20.38, "interband_onset_eV": null, "reflectance_percent": {"450 nm": 56, "550 nm": 59, "633 nm": 61, "650 nm": 61}, "permittivity_at_633_nm": {"ε1": -0.1, "ε2": 32}, "interband_ε2": {"0.5 eV": 46, "0.75 eV": 35, "1 eV": 39, "1.25 eV": 42, "1.5 eV": 41, "2 eV": 31, "3 eV": 18, "5 eV": 11}, "plasmonic_quality_−ε1/ε2_at_633_nm": 0.0, "colour_CIELAB": {"L*": 81, "a*": 1, "b*": 3, "C*": 3}, "sunlight_absorbed_by_an_opaque_piece_percent": 40, "daylight_through_a_10_nm_film_percent": 16, "width_of_hyperbolic_range_eV": 0.0, "absorption_of_a_small_sphere_in_water_um2_per_um3": {"400 to 700 nm": 11, "700 to 1350 nm": 3.1}, "mean_interband_ε2_from_800_to_2500_nm": 40}, "structure": {"cell": {"a": 4.947, "c": 11.661}, "sites": [["Ta", "6c", 0, 0, 0.374], ["Mn", "9d", 0.5, 0, 0.5], ["Co", "3a", 0, 0, 0]], "relaxed_in": "r²SCAN", "starting_structure": "a calculated one from the Alexandria database"}, "ground_state": {"method": "r²SCAN", "program": "dft", "energy_above_hull_meV_per_atom": 64, "magnetic_order": "ferromagnetic"}, "notes_on_the_results": {"notes": ["The free electrons' plasma energy is 3.34 eV (3.1 across c and 3.7 along c). The plasmon is given for light polarised along c, where the crystal conducts best. That polarisation's ε₁ first rises through zero at 0.63 eV, but with an ε₂ of 51 that is too damped to count as a plasmon. The lowest zero that is sharp, or has little loss, is the plasmon at 20.38 eV.", "Up to 8 eV, the mean ε₂ of the transitions between bands has a local peak of 43 at 1.2 eV. For light polarised along c, the ε₂ of the transitions between bands is already over 1 at 0.3 eV, the lowest energy that is looked at, so no onset is given. A clear window, in which it stays under 1 just above the plasmon, is looked for only where the plasmon lies under 5 eV.", "At 633 nm, by axis, ε is −0.51 + 32i across c and 0.74 + 32i along c.", "The absorption of a small sphere of it in water has no strong, clear peak between 0.5 and 5 eV, but rises to 47 μm² per μm³ by 5 eV. The sphere's plasmon needs ε₁ near −3.5 and a small ε₂.", "From 3.48 eV to 3.64 eV, ε₁ is negative for one polarisation and positive for another, and that is the widest of several such stretches. But to count as hyperbolic it has to be larger in size than ε₂ in both, and no such range is 0.05 eV wide. Within that stretch it comes nearest at 3.56 eV, where ε is 0.31 + 16i across c and −2.1 + 19i along c."]}, "run_times": {"this_property": ["r²SCAN single point with independent-particle optics (6 atoms, 10×10×10 k-mesh, 57 empty bands, k·p interpolation between the k-points, spin-polarised): 9.7 min on 4 vCPUs (AMD EPYC)."]}}